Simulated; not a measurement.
{"formula": "CaSnO3", "space_group": "R-3", "property": "point defect", "of": {"defect": "Li on Ca's site"}, "method": {"name": "r²SCAN supercell at one k-point, searched from several starting structures in PBEsol, corrected for its size, and set against HSE06's band edges", "program": "VASP 6.6.1, with our DFT code for the band edges and the permittivity, and pydefect 0.10.1 for the correction", "known_error": "Twenty-four acceptors' levels were 0.26 eV from measured ones on average, and mostly too deep, and localised holes were up to 0.8 eV too deep; formation energies were 0.5 eV off for Schottky and Frenkel pairs, nearly all in halides, and a like calculation of neutral oxygen vacancies was 0.8 eV off."}, "notes": ["This Li has no valence electron left to give once the defect's charge is −1, so at +1 the further holes are on the host's atoms, some of which may have formed a new bond. Only the nearest neighbours are listed, so longer bonds may be left out. HSE06 often makes so wide a gap too narrow, by a few tenths of an eV or, in the widest, by over 2 eV, so levels may lie further from one edge or both than is given, and one just inside the true gap may be missed. The edges' error also passes into the formation energies of charged states, and of those with a shallow or localised carrier.", "The remaining notes are on the crystal's structure and ground state.", "A real form can lie above another if it is made at high pressure or temperature. DFT can also misrank two forms, as r²SCAN puts rutile above anatase, and hcp Co above bcc.", "The gap in r²SCAN is typically 20 to 30% too narrow, by our tests."], "caution": "Some of these results are doubtful; see the notes after them.", "values": {"host_band_gap_eV": 4.79, "stable_charges": [1, 0, -1], "transition_levels": [{"charges": "+1/0", "above_valence_band_eV": null, "below_conduction_band_eV": null}, {"charges": "0/-1", "above_valence_band_eV": 1.28, "below_conduction_band_eV": 3.51, "kind": "hole localised at the defect"}], "formation_energy_with_fermi_level_at_valence_band_top_eV": {"+1": 1.84, "0": 1.94, "-1": 3.22}, "formation_energy_with_fermi_level_in_mid_gap_eV": 0.82, "growth_for_these_energies": {"favours_the_defect": "most", "chemical_potentials_from_elements_at_0_K_eV": {"Li": -2.83, "Ca": -5.73}, "in_equilibrium_with": ["O₂ gas at 1000 K and 1 bar", "solid SnO₂ from the Materials Project", "solid Li₂SnO₃"]}, "unpaired_electrons": {"+1": 0, "0": 1, "-1": 0}, "capture_of_a_carrier": {"charge_before": 0, "captures": "electron", "zero_phonon_line_eV": 3.51, "relaxation_energy_eV": 1.1, "mean_phonon_energy_meV": 51, "huang_rhys_factor": 21.8, "classical_barrier_to_nonradiative_capture_eV": 1.32, "emission_peak_if_radiative_eV": 2.41, "emission_width_at_300_K_eV": 0.64}}, "structure": {"cell": {"a": 5.502, "c": 15.3}, "sites": [["Ca", "6c", 0, 0, 0.1376], ["Sn", "6c", 0, 0, 0.3456], ["O", "18f", 0.0195, 0.3885, 0.924]], "relaxed_in": "r²SCAN", "starting_structure": "a measured one from the Crystallography Open Database"}, "ground_state": {"method": "r²SCAN", "program": "our DFT code", "energy_above_hull_meV_per_atom": 13, "magnetic_order": "none"}, "notes_on_the_results": {"notes": ["Charges from +3 to −1 were calculated, in a supercell of 60 atoms whose images lie 9.8 Å apart. There, at one mean-value k-point, away from Γ, VASP relaxed 13 defect structures with PBEsol, and then, with r²SCAN, the best at each charge that the defect held. A relaxation stops, often at its first step in the second functional, once it is predicted to gain under 4 meV more in the first or 8 meV in the second, and that gain is counted. One that runs out of steps may have up to 50 meV left. The size correction (after Kumagai and Oba) uses a static permittivity of 10.1.", "Aligned by the mean electrostatic potential, HSE06's valence-band top lies 0.77 eV below r²SCAN's, and its conduction-band bottom 0.23 eV above r²SCAN's, whose gap is 3.80 eV with the supercell's settings. These values leave out spin–orbit coupling, which hardly changes the ground state's gap. Unless it is said below, a deep level stays put while those edges move, so its depth changes by that edge's shift.", "The level (+1/0) isn't settled, since if the localised hole comes out too deep, it comes out too near the valence band. The crossing (+1/−1) doesn't depend on that, and lies 0.69 eV above the valence-band top. At the level (0/−1) the hole is localised on a single O (one with 1 Ca and 2 Sn neighbours). Its energy is taken from the orbital that it empties, in the distorted cell with that orbital filled, since r²SCAN would spread it out, and moves with the valence-band top from r²SCAN to HSE06.", "At a charge of −1, it has 3 O at 2.04 Å, where Ca had 6 O at 2.29 to 2.46 Å (of which 3 O are now 2.96 Å away), and lies 0.6 Å off the site. At a charge of +1, it has 5 O at 2.02 to 2.59 Å, where Ca had 6 O at 2.29 to 2.46 Å (of which 1 O is now 2.82 Å away), and lies 0.3 Å off the site, and one O atom has moved 1.1 Å off its site. At a charge of 0 the defect has the localised hole. 78% of its orbital is on one O. The O's 2 bonds to Sn, of 2.01 to 2.09 Å, lengthen by between 0.09 and 0.13 Å, and its bond to Ca, of 2.23 Å, lengthens by 0.10 Å.", "At a charge of 0 the defect can capture an electron from the conduction-band bottom, which frees 3.51 eV. The atoms then move, by 2.4 amu^½ Å in mass-weighted distance, and give 1.10 eV to phonons, so the emission peaks at 2.41 eV. Of that relaxation, 0.37 eV is the correction for the cell's size, mostly for the ions' polarisation beyond it. The motion and its forces are only those within the cell. By the forces that set off that motion, the phonons' mean energy is 51 meV, and so the Huang–Rhys factor is 22. That makes the band 0.56 eV wide at half its height in the cold, and 0.64 eV at 300 K. The two states' parabolas cross 1.3 eV up, which is the classical barrier to capture without light. Any error in HSE06's gap passes into these energies. Stiff modes rule the phonons' mean energy, so the Huang–Rhys factor is a lower bound. In our tests in GaN, this method's emission peaks were 0.15 to 0.9 eV too low.", "By this method a hole also traps itself in the perfect crystal, by 0.66 eV, so no more than the rest of its depth binds it to the defect.", "These numbers aren't settled, and are only for information. Counted from the valence-band top, the runs put the level (+1/0) at 0.09 eV.", "O₂ is taken as no richer than at 1000 K and 1 bar, and all else is at 0 K. With the Fermi level less than 1.58 eV below the conduction-band bottom its energy is below zero, so it would form until it had pushed the Fermi level back.", "The remaining notes are on the crystal's structure and ground state.", "The crystal lies 13 meV per atom above another structure of this formula, a measured one (COD 9015404) in space group Pnma."]}, "run_times": {"this_property": ["Our DFT code, HSE06 single point with band energies (10 atoms, 50 k-points, bands at 2 k-points): 24 s on 16 vCPUs (AMD EPYC).", "Our DFT code, r²SCAN single point with band energies (10 atoms, 196 k-points, bands at 4 k-points): 8 s on 4 vCPUs (AMD EPYC).", "Our DFT code, r²SCAN DFPT Γ-point phonons, permittivity and Born charges with their ground state (10 atoms, 4×4×4 k-mesh, further k-points of its own for the field's response): 13 s on 16 vCPUs (AMD EPYC).", "pydefect, finite-size charge corrections, 21 runs: 2 s each on 4 vCPUs (AMD EPYC), summing to 42 s.", "Its runs, timed or not, include those on the perfect crystal, and any on an element, but not those behind its hull of competing phases."]}}